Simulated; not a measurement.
{"formula": "ScVFe4", "space_group": "F-43m", "property": "Bader charges", "method": {"name": "r²SCAN, with Bader's analysis of the density", "program": "our DFT code", "known_error": "In our tests on over 100 crystals, our DFT code's and VASP's mean charges of an element differed by 0.01 e in the median, and by about 0.3 e at most, in perchlorates, where our DFT code's match a calculation with all the electrons."}, "notes": ["A Bader charge is not an oxidation state: in a salt it's usually smaller, and in an alloy it also counts how the atoms share the space.", "Our own script averages the atoms' charges, and gives any maximum of the density on a bond between two like atoms of a non-metal or metalloid to those atoms.", "Electrons between the atoms, as in an electride, count as an atom's unless the density has a maximum there.", "The remaining notes are on the crystal's structure and ground state.", "r²SCAN puts the magnetic metals Cr, Fe and Co too low in energy beside many of their compounds, so one that has been made can seem unstable, most of all where that element is among its competing phases.", "r²SCAN can give a metal moments that are too large, or that the real one lacks, and can choose the wrong order."], "values": {"mean_charges_e": {"Sc": 1.48, "V": 0.72, "Fe": -0.55}, "mean_basin_volumes_Å3": {"Sc": 10.5, "V": 13.2, "Fe": 14.7}}, "structure": {"cell": {"a": 6.915}, "sites": [["Sc", "4a", 0, 0, 0], ["V", "4c", 0.25, 0.25, 0.25], ["Fe", "16e", 0.6248, 0.6248, 0.6248]], "relaxed_in": "r²SCAN", "starting_structure": "a calculated one from the Alexandria database"}, "ground_state": {"method": "r²SCAN", "program": "our DFT code", "energy_above_hull_meV_per_atom": 51, "magnetic_order": "ferrimagnetic"}, "run_times": {"this_property": ["Our DFT code, r²SCAN single point with Bader charges (6 atoms, 10×10×10 k-mesh, spin-polarised): 51 s on 4 vCPUs (AMD EPYC)."]}}